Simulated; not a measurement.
{"formula": "Mg2HgSe3", "space_group": "Cc", "property": "orbital make-up of the electronic states", "method": {"name": "r²SCAN+rVV10, with Löwdin's projections of the states", "program": "our DFT code", "known_error": "In our tests on 61 crystals, our DFT code and VASP agreed within 0.05 eV on a centre and 1 point on a share nine times in ten, but another choice of orbitals often changes a share by 10 to 60% of itself, and typically moves a centre by 0.1 eV, or by 0.3 for an early metal's d and 0.7 for a metal's p."}, "notes": ["Our DFT code projects the states on free atoms' orbitals, made orthogonal by Löwdin's method, and our own script averages over energy, so counts and shares are approximate.", "A shell's centre is the mean energy of the middle 80% of its filled states, over all its element's atoms, and its marks are the means around their 10% and 90% points. Its count includes its share of the bonds, so a formally empty shell has one too.", "Energies are from the valence-band top, and states are counted down to −17 eV. A shell may have gaps between its marks, so its centre is a mean and needn't be a level. Weight in a distant band can pull a mark far out, and the centre too.", "The shares of the highest filled and the lowest empty state are means over any states that are degenerate with them. Those within 0.3 eV can differ, since a flatter band nearby can outweigh that state.", "These states are calculated without spin–orbit coupling, which would split Hg 5d and Se 4p.", "The remaining notes are on the crystal's structure and ground state.", "The gap in r²SCAN+rVV10 is typically 20 to 30% too narrow, by our tests."], "caution": "Some of these results are doubtful; see the notes after them.", "values": {"filled_shells": {"Hg 5d": {"electrons_per_atom": 10.0, "centre_eV": -5.93, "lower_mark_eV": -6.2, "upper_mark_eV": -4.8}, "Se 4p": {"electrons_per_atom": 5.3, "centre_eV": -1.73, "lower_mark_eV": -4.0, "upper_mark_eV": -0.5}}, "shares_within_0.3_eV_of_the_valence_band_top_percent": {"Se 4p": 90, "Hg 5d": 6, "the rest": 3}, "shares_within_0.3_eV_of_the_conduction_band_bottom_percent": {"Se 4p": 20, "the rest": 80}, "shares_of_the_highest_filled_state_percent": {"Se 4p": 91, "Hg 5d": 7, "the rest": 3}, "shares_of_the_lowest_empty_state_percent": {"Se 4p": 13, "the rest": 87}}, "structure": {"cell": {"a": 7.338, "b": 12.708, "c": 7.362, "beta": 109.62}, "sites": [["Mg", "4a", 0, 0.0822, 0], ["Mg", "4a", 0.0043, 0.249, 0.5005], ["Hg", "4a", 0.0033, 0.4138, 0.0002], ["Se", "4a", 0.3706, 0.0878, 0.1162], ["Se", "4a", 0.3745, 0.257, 0.6311], ["Se", "4a", 0.3895, 0.4162, 0.1309]], "relaxed_in": "r²SCAN+rVV10", "starting_structure": "a calculated one from the Alexandria database"}, "ground_state": {"method": "r²SCAN+rVV10", "program": "our DFT code", "energy_above_hull_meV_per_atom": 33, "magnetic_order": "none"}, "notes_on_the_results": {"notes": ["The rest of the states lies in shells that aren't named, such as most elements' outer s, or in no orbital, as between the atoms. At the conduction-band bottom it is so large that the named shells are a poor description. Most metals' empty p shells aren't projected on, so their neighbours' counts and shares take in part of that weight."]}, "run_times": {"this_property": ["Our DFT code, r²SCAN+rVV10 single point with density of states (12 atoms, 4×4×4 k-mesh, 648-point k-mesh for the density of states): 88 s on 16 vCPUs (AMD EPYC)."]}}